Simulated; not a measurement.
{"formula": "Be3Al2Si6O18", "space_group": "P6/mcc", "property": "relaxed structure and ground state", "method": {"name": "PBE0", "program": "dft", "in_general": "The crystal is relaxed with density functional theory in a plane-wave PAW code, using PBE0, a hybrid functional with a quarter of exact exchange, with spin. DFT starts from a learned potential's guess (PET-MAD or PET-OMat) where that lies near the starting structure, and from the starting structure too where the guess goes far. A few collinear magnetic orders are tried wherever a moment survives, and the relaxation keeps the starting symmetry unless such an order lowers it. All this is at 0 K, for perfectly ordered crystals, without zero-point energy, spin–orbit coupling, a Hubbard U or long-range dispersion forces. Here r²SCAN relaxes each crystal first and searches its magnetic orders. PBE0 then relaxes it again on a coarser k-mesh, and its energy is corrected to the usual mesh by the change that r²SCAN shows between the two. In HSE06, where we tested it, that leaves an error of about 2 meV per atom in an insulator, and up to 20 in a metal. Where both functionals give a crystal no moments and a gap of over 0.15 eV, and r²SCAN shows that the coarser mesh displaces its structure, that is corrected in the same way."}, "structure": {"cell": {"a": 9.213, "c": 9.2}, "sites": [["Be", "6f", 0.5, 0, 0.25], ["Al", "4c", "1/3", "2/3", 0.25], ["Si", "12l", 0.1155, 0.3878, 0], ["O", "12l", 0.0739, 0.7636, 0], ["O", "24m", 0.1451, 0.4988, 0.1455]], "relaxed_in": "PBE0", "starting_structure": "a measured one from the Crystallography Open Database", "before_relaxation": {"space_group": "P6/mcc", "cell": {"a": 9.208, "c": 9.188}, "sites": [["Be", "6f", 0.5, 0, 0.25], ["Al", "4c", "1/3", "2/3", 0.25], ["Si", "12l", 0.1159, 0.3876, 0], ["O", "12l", 0.0734, 0.7631, 0], ["O", "24m", 0.1456, 0.4985, 0.1453]]}}, "values": {"volume_Å3_per_atom": 11.66, "density_g_per_cm3": 2.64, "formation_energy_eV_per_atom": -2.969, "band_gap_eV": 8.0, "least_direct_gap_eV": 8.08, "magnetic_order": "none"}, "measured": ["Measured at an unlisted temperature: a = 9.208 Å and c = 9.188 Å (Hazen et al., American Mineralogist 71, 977, 1986; COD 9001018). The relaxed volume is 0.2% larger. In the measured cell, the relaxed fractional coordinates put every atom within 0.01 Å of its measured place."], "notes_on_the_results": {"notes": ["Relaxed Be₃Al₂Si₆O₁₈: space group P6/mcc, 58 atoms in the primitive cell, 11.66 Å³ per atom, 2.64 g/cm³", "Neighbours: Be has 4 O at 1.65 Å [BeO₄, with angles of 91, 109 and 131°]. Al has 6 O at 1.91 Å [AlO₆ octahedron, angles 76 to 97°]. Si has 4 O (2 at 1.60 and 2 at 1.62 Å) [SiO₄ tetrahedron]. O1 has 2 Si at 1.60 Å (168° apart). O2 has 1 Si at 1.62 Å, 1 Be at 1.65 Å and 1 Al at 1.91 Å. The shortest Be–Al distance is 2.66 Å, Be–Si 2.93 Å, Si–Si 3.18 Å and Al–Si 3.28 Å.", "Formation energy: −2.969 eV per atom, from hcp Be (space group P6_3/mmc), fcc Al (space group Fm-3m), Si (space group Fd-3m) and O₂ molecules.", "Magnetism: no moments.", "r²SCAN had relaxed the crystal to 11.68 Å³ per atom.", "Band gap (PBE0): 8.00 eV, indirect, from K to Γ. The least direct gap is 8.08 eV, at Γ. On this structure r²SCAN's gap is 6.14 eV, and its least direct gap is 6.22 eV."]}, "run_times": {"this_calculation": ["The learned potential PET-MAD, first guess at the structure, which DFT may not use (58 atoms): 14 s on 4 vCPUs (Intel Xeon).", "r²SCAN single point, 3 runs (58 atoms): from 8 s (4×4×4 k-mesh) to 22 s (3×3×3 k-mesh, spin-polarised) on 16 vCPUs (AMD EPYC), summing to 41 s.", "r²SCAN single point (58 atoms, 2×2×2 k-mesh): 17 s on 4 vCPUs (Intel Xeon).", "r²SCAN relaxation (58 atoms, 3×3×3 k-mesh, 4 steps): 19 s on 16 vCPUs (AMD EPYC).", "PBE0 relaxation (58 atoms, 2×2×2 k-mesh, 4 steps): 3.2 min on 16 vCPUs (AMD EPYC).", "r²SCAN single point with band energies, 3 runs (58 atoms, 3×3×3 k-mesh): from 11 s (bands at 12 k-points) to 43 s (bands at 40 k-points) on 16 vCPUs, summing to 66 s.", "PBE0 single point with band energies (58 atoms, 2×2×2 k-mesh, bands at 1 k-point): 85 s on 16 vCPUs (AMD EPYC).", "Together these used 1.8 vCPU-hours."]}}